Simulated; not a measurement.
{"formula": "CoFeF6", "space_group": "P-1", "property": "magnetic ordering temperature, exchange couplings and magnons", "method": {"name": "r²SCAN+U (U = 2.3 eV on Co and 2.5 eV on Fe) fit to collinear orders' energies, with a classical Monte Carlo", "program": "The DFT code and UppASD 6.0.2", "known_error": "On oxides and fluorides with a U it was mostly too low, and came within a quarter of the measured ordering temperature for 7 of 9 in our first test but only 1 of 11 in a second, where it gave 0.1 to 2 times the measured one, and it was far too high for a ferromagnetic iodide."}, "notes": ["The couplings are from the energies of collinear orders, with the relaxed crystal held. 15 runs were made, in cells of up to 32 atoms. The k-meshes have 36 to 125 points.", "In a ferrimagnet the Curie–Weiss temperature describes only the susceptibility far above the transition, and says little about the transition itself.", "The Curie–Weiss temperature is much rougher than an ordering temperature, and can have the wrong sign where couplings compete.", "A coupling's neighbours are the number of such pairs that an atom of its first site has, on average.", "With a U the couplings and magnons may still be too strong. Classical spins order too low, which can hide that in the temperature.", "The remaining notes are on the crystal's structure and ground state.", "In our tests on five chlorides and bromides, the gap in r²SCAN with a U was up to 1.5 eV too narrow. We have tested no fluoride, whose gap may be several eV too narrow.", "r²SCAN+U can choose the wrong magnetic order, or give one to a crystal that really has none.", "With a U, an order of the d orbitals can distort a crystal far more than it really does."], "structure": {"cell": {"a": 5.015, "b": 5.047, "c": 5.318, "alpha": 62.34, "beta": 62.09, "gamma": 60.72}, "sites": [["Co", "1a", 0, 0, 0], ["Fe", "1h", 0.5, 0.5, 0.5], ["F", "2i", 0.1357, 0.3572, 0.7534], ["F", "2i", 0.2448, 0.8586, 0.2522], ["F", "2i", 0.3641, 0.7505, 0.7486]], "relaxed_in": "r²SCAN+U (U = 2.3 eV on Co and 2.5 eV on Fe)", "starting_structure": "a calculated one from the Open Quantum Materials Database"}, "values": {"curie_temperature_K": 406, "mean_field_temperature_K": 567, "curie_weiss_temperature_K": -580, "model_keeps_the_order": true, "magnon_bandwidth_meV": 75, "spin_wave_stiffness_meV_Å2": 1240, "exchange_stiffness_pJ_per_m": 5.0, "mean_spins_with_what_they_induce_μB": {"Co": 4.0, "Fe": 5.0}, "chief_couplings": [{"pair": "Co–Fe", "distance_Å": 3.68, "neighbours": 6, "spins": "opposed", "J_meV": -25.0}, {"pair": "Fe–Fe", "distance_Å": 5.02, "neighbours": 2, "spins": "parallel", "J_meV": -2.1}, {"pair": "Co–Co", "distance_Å": 5.05, "neighbours": 2, "spins": "parallel", "J_meV": -1.3}]}, "ground_state": {"method": "r²SCAN+U", "program": "dft", "energy_above_hull_meV_per_atom": 2, "magnetic_order": "ferrimagnetic"}, "notes_on_the_results": {"notes": ["They are fitted to E = −Σ J e·e over pairs of unit vectors, so a positive J favours parallel spins. There are 7 couplings, out to 5.0 Å, which take in those of longer bonds. Of the couplings, 2 are too small to tell from none, and taken as none. The fit misses the energies by 0.50 meV per spin, where those energies span 150 meV per spin.", "All of one atom's couplings add up to: Co +147, Fe +146 meV. In such a sum each counts as positive where it favours this order. In the model, parallel spins lie 150 meV per spin above this order, with the structure held.", "In the model this order is stable against every small turn, so no spiral, canting or other order lies lower.", "The magnons are from linear spin-wave theory without anisotropy. Their stiffness is the geometric mean of three principal values that run from 1100 to 1500 meV Å².", "With the same couplings, quantum spins that all had one S would have mean-field and Curie–Weiss temperatures (S + 1)/S times as large as these classical ones. But the model's moments differ in size, and if the real spins do too, no such factor holds.", "The remaining notes are on the crystal's structure and ground state.", "The crystal's relaxation began in space group R-3 with 8 atoms in the primitive cell, and didn't keep that symmetry."]}, "run_times": {"this_property": ["r²SCAN+U single point, 2 runs (8 atoms, 5×5×5 k-mesh, spin-polarised): 18 to 23 s each on 4 vCPUs (AMD EPYC).", "r²SCAN+U single point, 13 runs (spin-polarised): from 8 s (16 atoms, 60 k-points) to 26 s (32 atoms, 36 k-points) on 16 vCPUs (AMD EPYC), summing to 3.1 min.", "UppASD, classical Heisenberg Monte Carlo temperature scan with the model's ground state and spin waves (2 spins and 8 couplings per cell, supercells of some thousands of spins): 25 s on 16 vCPUs (AMD EPYC).", "Together these used 59 vCPU-minutes."]}}